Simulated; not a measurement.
{"formula": "Ba2PdGe3", "space_group": "Fmmm", "property": "electric field gradients and quadrupole couplings", "method": {"name": "r²SCAN", "program": "our DFT code", "known_error": "In our tests on 74 crystals, 83 quadrupole couplings of various elements lay typically 10% from the measured ones, and within 25% four times in five, though small ones can be far off."}, "notes": ["The gradients are for atoms at rest. Vzz is the tensor's principal value of largest size. A coupling is the size of eQVzz/h, for the isotope's tabulated quadrupole moment Q (Stone, IAEA, INDC(NDS)-0833, 2021). A site's number counts its element's sites in the structure's order.", "The gradient at Pd is what is left of large parts that cancel. In our repeats of gradients over 0.3 × 10²¹ V/m² that passed our other checks, our DFT code's and VASP's sizes differed by over a quarter at 3 of 36 sites of Pd and 12 of 55 of Pt."], "caution": "Some of these results are doubtful; see the notes after them.", "values": {"sites": {"Ba1": {"Vzz_1e21_V_per_m2": -7.75, "asymmetry": 0.13, "Vzz_axis": "along b", "isotope": "137Ba", "quadrupole_coupling_size_MHz": 44.2, "highest_NQR_line_MHz": 22.2}, "Ba2": {"Vzz_1e21_V_per_m2": -5.87, "asymmetry": 0.44, "Vzz_axis": "along b", "isotope": "137Ba", "quadrupole_coupling_size_MHz": 33.5, "highest_NQR_line_MHz": 17.3}, "Pd": {"Vzz_1e21_V_per_m2": 13.1, "asymmetry": 0.02, "isotope": "105Pd", "quadrupole_coupling_size_MHz": 210, "highest_NQR_line_MHz": 62.9}, "Ge1": {"Vzz_1e21_V_per_m2": 5.36, "asymmetry": 0.38, "isotope": "73Ge", "quadrupole_coupling_size_MHz": 25.4, "highest_NQR_line_MHz": 4.18}, "Ge2": {"Vzz_1e21_V_per_m2": 5.21, "asymmetry": 0.45, "isotope": "73Ge", "quadrupole_coupling_size_MHz": 24.7, "highest_NQR_line_MHz": 4.05}}}, "structure": {"cell": {"a": 8.744, "b": 9.852, "c": 15.15}, "sites": [["Ba", "8f", 0.25, 0.25, 0.25], ["Ba", "8h", 0, 0.2457, 0], ["Pd", "8i", 0, 0, 0.1672], ["Ge", "8i", 0, 0, 0.3333], ["Ge", "16n", 0.2505, 0, 0.0835]], "relaxed_in": "r²SCAN", "starting_structure": "a calculated one from the Alexandria database"}, "ground_state": {"method": "r²SCAN", "program": "our DFT code", "energy_above_hull_meV_per_atom": 0, "magnetic_order": "none"}, "notes_on_the_results": {"notes": ["At Pd, Ge1 and Ge2, a coarser mesh of k-points may change the gradient by up to a quarter, or by 0.04 × 10²¹ V/m² where it is small."]}, "run_times": {"this_property": ["Our DFT code, r²SCAN single point with electric field gradients, 2 runs (12 atoms): 14 s (288 k-points) and 18 s (600 k-points) on 16 vCPUs (AMD EPYC)."]}}